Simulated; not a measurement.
{"formula": "YTaIr2Sb2", "space_group": "Pmn2_1", "property": "Mössbauer parameters", "of": {"nucleus": "193Ir"}, "method": {"name": "r²SCAN", "program": "dft", "known_error": "These runs use's own PAW data, which differ from the ground state's."}, "notes": ["Spin–orbit coupling is left out, which can move the gradients at and beside Ta, Ir and Sb. In our tests it moved some heavy elements' by next to nothing, and Bi's in Bi₂Se₃ by over half.", "Where the asymmetry is near 1, the signs and Vzz's axis say little.", "The remaining notes are on the crystal's structure and ground state.", "With spin–orbit coupling a gap in r²SCAN is usually too narrow, so it needn't be nearer the real one than the gap without."], "caution": "The crystal's structure or ground state is in some doubt; see the notes after the results.", "structure": {"cell": {"a": 4.49, "b": 9.041, "c": 6.354}, "sites": [["Y", "2a", 0, 0.1239, 0], ["Ta", "2a", 0, 0.6187, 0.0126], ["Ir", "2a", 0, 0.3914, 0.2748], ["Ir", "2a", 0, 0.8486, 0.2312], ["Sb", "2a", 0, 0.1287, 0.4956], ["Sb", "2a", 0, 0.627, 0.5206]], "relaxed_in": "r²SCAN", "starting_structure": "a calculated one from the Open Quantum Materials Database"}, "values": {"sites": {"Ir1": {"isomer_shift_mm_per_s": 0.41, "quadrupole_splitting_mm_per_s": -0.82, "Vzz_1e21_V_per_m2": -4.73, "asymmetry": 0.88, "Vzz_axis": "at 17° to its shortest bond (to Sb)"}, "Ir2": {"isomer_shift_mm_per_s": 0.39, "quadrupole_splitting_mm_per_s": 3.67, "Vzz_1e21_V_per_m2": 23.1, "asymmetry": 0.42, "Vzz_axis": "towards a neighbouring Ta"}}, "mean_isomer_shift_mm_per_s": 0.4}, "ground_state": {"method": "r²SCAN", "program": "dft", "energy_above_hull_meV_per_atom": 16, "magnetic_order": "none"}, "notes_on_the_results": {"notes": ["The parameters are for atoms at rest. Velocities are for the γ ray of 73 keV. The splitting has the sign of eQVzz, for the ground level's tabulated quadrupole moment Q of +751 mb (Stone, IAEA, INDC(NDS)-0833, 2021). A site's number counts its element's sites in the structure's order.", "By Löwdin's projections in the DFT code, Ir1's d orbitals hold 8.11 electrons, and dxy + dx²−y² − (dxz + dyz)/2 − dz² is −0.11, with z along the axis of Vzz; Ir2's d orbitals hold 8.17 electrons, and dxy + dx²−y² − (dxz + dyz)/2 − dz² is +0.19, with z along the axis of Vzz. These counts move charge from anions to cations, so they compare only between sites with like neighbours, and to about 0.03 electron. A positive imbalance makes Vzz more positive, but uneven p orbitals, which aren't counted, often outweigh it.", "The isomer shift is against Ir metal, from the density at the nucleus by a straight line that is fitted to the measured shifts of 7 sites. So few sites make the known error itself unsure, and five of them are complex ions, which we calculated in salts of our own choice.", "The remaining notes are on the crystal's structure and ground state.", "Without spin–orbit coupling, a narrow gap in r²SCAN of a compound of Sb, Te, Hg or Tl can be too wide as well as too narrow."]}, "run_times": {"this_property": ["r²SCAN single point with electric field gradients (12 atoms, 140 k-points): 31 s on 4 vCPUs (Intel Xeon).", "r²SCAN single point (12 atoms, 140 k-points): 35 s on 4 vCPUs (AMD EPYC).", "Together these used 4.4 vCPU-minutes."]}}